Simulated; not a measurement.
{"formula": "Cs3(B12Cl12)I", "space_group": "R-3m", "property": "relaxed structure and formation energy", "method": {"name": "r²SCAN", "program": "dft", "known_error": "On oxides and halides in our tests, it missed measured formation enthalpies by 0.07 eV per atom and volumes by 1% on average. Its competing phases and elements may have used any of our builds. Put on one zero, their energies agreed within 0.13 meV per atom in nine of ten, but about one magnetic run in fifty ended in another state."}, "notes": ["A learned potential took the relaxation's first steps, and DFT finished it. No distortion of lower symmetry was looked for, except any that an order of spins or orbitals brings, so the crystal may be unstable against one.", "The values with spin–orbit coupling rest on a further run, with no atom moved. All the others leave it out.", "The hull is built from a list of measured and predicted phases of these elements, in the same method. Most of those were relaxed by a learned potential and then loosely by DFT, which in a few left the potential's cell as it was.", "A label such as B1 counts that element's sites, in the structure's order.", "The gap in r²SCAN is typically 20 to 30% too narrow, by our tests.", "With spin–orbit coupling a gap in r²SCAN is usually too narrow, so it needn't be nearer the real one than the gap without."], "structure": {"cell": {"a": 12.834, "c": 14.193}, "sites": [["Cs", "9d", 0.5, 0, 0.5], ["B", "18h", 0.0462, 0.9538, 0.4057], ["B", "18h", 0.0751, 0.9249, 0.5227], ["I", "3a", 0, 0, 0], ["Cl", "18h", 0.0923, 0.9077, 0.3027], ["Cl", "18h", 0.1537, 0.8463, 0.5531]], "relaxed_in": "r²SCAN", "before_relaxation": {"source": "a guess, made by putting other elements into another crystal's structure, and relaxing or resizing it with learned potentials", "space_group": "R-3m", "cell": {"a": 12.767, "c": 14.115}, "sites": [["Cs", "9d", 0.5, 0, 0.5], ["B", "18h", 0.0464, 0.9536, 0.4054], ["B", "18h", 0.0754, 0.9246, 0.523], ["I", "3a", 0, 0, 0], ["Cl", "18h", 0.0927, 0.9073, 0.3019], ["Cl", "18h", 0.1543, 0.8457, 0.5548]]}}, "values": {"formation_energy_eV_per_atom": -1.136, "energy_above_hull_meV_per_atom": 9, "cohesive_energy_eV_per_atom": 4.46, "band_gap_eV": 2.7, "gap_is_direct": true, "least_direct_gap_eV": 2.7, "density_g_per_cm3": 2.66, "volume_Å3_per_atom": 24.1, "magnetic_order": "none", "formation_energy_with_spin_orbit_eV_per_atom": -1.135, "band_gap_with_spin_orbit_eV": 2.47, "least_direct_gap_with_spin_orbit_eV": 2.47, "dimensions_of_bonding": 3, "is_polar": false, "nearest_neighbours_Å": {"B–B": 1.78, "B–Cl": 1.78, "Cs–Cl": 3.75, "I–Cl": 4.31}, "neighbours": {"Cs": "10 Cl (4 at 3.75, 4 at 3.93 and 2 at 3.99 Å) and 2 I at 4.40 Å", "B1": "5 B at 1.78 Å and 1 Cl at 1.78 Å", "B2": "5 B (3 at 1.78 and 2 at 1.79 Å) and 1 Cl at 1.80 Å", "I": "6 Cl at 4.31 Å and 6 Cs at 4.40 Å", "Cl1": "1 B at 1.78 Å and 2 Cs at 3.75 Å", "Cl2": "1 B at 1.80 Å and 3 Cs (2 at 3.93 and 1 at 3.99 Å)"}, "shortest_distances_of_other_pairs_Å": {"Cs–B": 4.74}, "lowest_mixture_of_other_formulas": [{"formula": "Cs2B12Cl12", "space_group": "Fm-3", "share_of_atoms": 0.929, "formation_energy_eV_per_atom": -1.096, "structure_is_by_analogy": true}, {"formula": "CsI", "space_group": "Pm-3m", "share_of_atoms": 0.071, "formation_energy_eV_per_atom": -1.78, "structure_is_from": "the Materials Project"}], "energy_above_that_mixture_meV_per_atom": 9}, "notes_on_the_results": {"notes": ["The formation energy is relative to bcc Cs, α-rhombohedral B, solid I₂ and Cl₂ molecules.", "Another structure of this formula, one built by analogy with a form of Cs₃B₁₂H₁₂I, in space group Cm, is level with the crystal, and has nearly the same volume.", "No moments survive from a start with parallel spins.", "The band gap is direct, at Γ."]}, "run_times": {"relaxation_and_ground_state": ["The learned potential PET-MAD, first guess at the structure, which DFT may not use (28 atoms): 13 s on 4 vCPUs (AMD EPYC).", "r²SCAN single point (28 atoms, 3×3×3 k-mesh, spin-polarised): 9 s on 16 vCPUs (Intel Xeon).", "r²SCAN single point (28 atoms, 3×3×3 k-mesh): 9 s on 4 vCPUs (AMD EPYC).", "r²SCAN relaxation, 2 runs (28 atoms): 10 s (54 k-points, 2 steps) and 15 s (3×3×3 k-mesh, 6 steps) on 16 vCPUs.", "r²SCAN single point with band energies (28 atoms, 3×3×3 k-mesh, bands at 27 k-points): 37 s on 16 vCPUs (Intel Xeon).", "r²SCAN single point with band energies (28 atoms, 3×3×3 k-mesh, bands at 3 k-points): 19 s on 4 vCPUs (Intel Xeon).", "r²SCAN+SOC single point with band energies, 2 runs (28 atoms, 3×3×3 k-mesh): 30 s (bands at 9 k-points) and 32 s (with a search for the band edges over many further k-points) on 16 vCPUs (Intel Xeon).", "Together these used 38 vCPU-minutes."]}}